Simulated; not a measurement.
{"formula": "LiUO2(AsO4)", "space_group": "P-1", "property": "dielectric response", "method": {"name": "r²SCAN perturbation theory, at 0 K", "program": "dft", "known_error": "In our tests against measurements, in r²SCAN, electronic permittivities under 5, in transition metals' compounds, were typically 10% off (4 crystals), and static ones under 20 were 4% off (85, mostly measured at room temperature), but no tested crystal had Pa or a heavier actinide."}, "notes": ["The indices and the reflectance, at normal incidence, hold well below the gap and above the vibrations, and the polarisability is by Clausius and Mossotti's relation. A single permittivity is a mean over directions, and the single index and the reflectance follow from the mean electronic permittivity. The principal indices are listed lowest first, and the birefringence is their spread.", "Tensors have x along a and y in the plane of a and b, and a Born tensor is that of the atom at its site's listed position, with a row for each direction of the field. An element's sites are numbered in the structure's order.", "The listed frequencies are harmonic, at Γ and transverse, with each degenerate set given once. Stability away from Γ wasn't calculated.", "The values leave out spin–orbit coupling.", "The remaining notes are on the crystal's structure and ground state.", "Where empty 5f levels set the gap, that in r²SCAN can be far narrower than a hybrid functional's, and we haven't tested it against measurement.", "With spin–orbit coupling a gap in r²SCAN is usually too narrow, so it needn't be nearer the real one than the gap without."], "values": {"static_permittivity": 8.17, "electronic_permittivity": 3.23, "ionic_permittivity": 4.95, "refractive_index": 1.8, "principal_refractive_indices": [1.723, 1.797, 1.865], "birefringence": 0.142, "reflectance_below_the_gap": 0.081, "electronic_polarisability_Å3_per_formula_unit": 13.3, "static_permittivity_tensor": [[7.21, -0.44, -0.74], [-0.44, 7.86, -0.66], [-0.74, -0.66, 9.45]], "electronic_permittivity_tensor": [[3.14, -0.13, -0.06], [-0.13, 3.07, 0], [-0.06, 0, 3.47]], "born_charges_e": [{"site": "Li", "mean": 1.21, "tensor": [[1.15, -0.03, 0.05], [-0.05, 1.29, -0.1], [0.06, -0.06, 1.19]]}, {"site": "U1", "mean": 5.04, "tensor": [[5.11, -0.26, -0.11], [0.69, 4.45, -0.25], [-0.28, -0.72, 5.55]]}, {"site": "U2", "mean": 5.49, "tensor": [[5.13, -1.03, 0.44], [-0.53, 5.38, -0.25], [-0.07, 0.84, 5.97]]}, {"site": "As", "mean": 4.1, "tensor": [[4.01, 0.51, -0.41], [-0.78, 3.64, 0.43], [0.14, -0.12, 4.66]]}, {"site": "O1", "mean": -1.42, "tensor": [[-2.1, 0.05, -1.02], [0.13, -0.72, 0.13], [-1.0, 0.01, -1.45]]}, {"site": "O2", "mean": -1.92, "tensor": [[-2.12, -0.21, 1.2], [0.09, -1.3, -0.16], [1.11, -0.02, -2.35]]}, {"site": "O3", "mean": -1.27, "tensor": [[-0.98, -0.64, 0.14], [-0.59, -1.97, 0.26], [0.16, 0.39, -0.85]]}, {"site": "O4", "mean": -1.95, "tensor": [[-2.33, -0.01, -1.12], [-0.03, -1.08, 0.01], [-1.33, 0.18, -2.43]]}, {"site": "O5", "mean": -1.88, "tensor": [[-1.38, 0.23, 0.18], [0.23, -2.19, 1.06], [0.16, 0.99, -2.08]]}, {"site": "O6", "mean": -2.14, "tensor": [[-1.38, 0.73, 0.83], [0.91, -2.58, -1.38], [0.87, -1.43, -2.46]]}], "infrared_active_frequencies_cm-1": [59, 74, 102, 133, 151, 157, 200, 210, 233, 238, 241, 254, 263, 281, 296, 327, 344, 377, 392, 423, 453, 772, 782, 791, 865, 890, 906], "permittivity_that_each_adds": [0.13, 0.02, 0.22, 0.21, 0.07, 0.07, 0.39, 0.23, 0.19, 0.36, 0.15, 0.18, 0.12, 0.4, 0.38, 0.01, 0.32, 0.16, 0.1, 0.28, 0.13, 0.18, 0.26, 0.15, 0.09, 0.04, 0.09], "other_optical_frequencies_cm-1": [80, 83, 131, 174, 183, 195, 197, 211, 237, 261, 292, 299, 326, 347, 395, 400, 442, 479, 764, 777, 797, 821, 879, 942], "highest_polar_longitudinal_frequency_cm-1": 971}, "structure": {"cell": {"a": 5.044, "b": 5.338, "c": 10.11, "alpha": 89.42, "beta": 97.24, "gamma": 104.84}, "sites": [["Li", "2i", 0.0464, 0.4383, 0.7708], ["U", "1a", 0, 0, 0], ["U", "1h", 0.5, 0.5, 0.5], ["As", "2i", 0.4141, 0.0161, 0.7418], ["O", "2i", 0.1803, 0.4964, 0.3972], ["O", "2i", 0.189, 0.8284, 0.8364], ["O", "2i", 0.2302, 0.308, 0.9747], ["O", "2i", 0.2755, 0.8594, 0.1661], ["O", "2i", 0.286, 0.257, 0.6729], ["O", "2i", 0.4587, 0.8285, 0.6195]], "relaxed_in": "r²SCAN", "starting_structure": "a calculated one from the Materials Project"}, "ground_state": {"method": "r²SCAN", "program": "dft", "energy_above_hull_meV_per_atom": 0, "magnetic_order": "none"}, "notes_on_the_results": {"notes": ["Of the 4.95 that the ions add to the mean permittivity, 0.40 comes from the vibration at 281 cm⁻¹ (kinetic energy 63% Li and 32% O). The lowest vibration that adds 0.1 or more is at 59 cm⁻¹ (57% U and 38% O), and adds 0.13. The polar vibrations' mean frequency, weighted by what each adds and taken over inverse squares, is 195 cm⁻¹.", "The lowest optical vibration's kinetic energy is 57% U and 38% O, and the highest one's 89% O and 11% As.", "The structure's symmetry forbids piezoelectricity."]}, "run_times": {"this_property": ["r²SCAN DFPT Γ-point phonons, permittivity and Born charges with their ground state (18 atoms, 60 k-points, 144-point k-mesh for the field's response in a reduced basis): 27 min on 16 vCPUs (Intel Xeon)."]}}